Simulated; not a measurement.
{"formula": "Ca6Zn5Sn", "space_group": "Immm", "property": "orbital make-up of the electronic states", "method": {"name": "r²SCAN, with Löwdin's projections of the states", "program": "our DFT code", "known_error": "In our tests on 61 crystals, our DFT code and VASP agreed within 0.05 eV on a centre and 1 point on a share nine times in ten, but another choice of orbitals often changes a share by 10 to 60% of itself, and typically moves a centre by 0.1 eV, or by 0.3 for an early metal's d and 0.7 for a metal's p."}, "notes": ["Our DFT code projects the states on free atoms' orbitals, made orthogonal by Löwdin's method, and our own script averages over energy, so counts and shares are approximate.", "A shell's centre is the mean energy of the middle 80% of its filled states, over all its element's atoms, and its marks are the means around their 10% and 90% points. Its count includes its share of the bonds, so a formally empty shell has one too.", "In our tests against measurement (in arXiv:1505.05245 and arXiv:2007.11150), r²SCAN put the d states of Zn and Cd 1.6 to 3.2 eV too high.", "Energies are from the Fermi level, and states are counted down to −17 eV. A shell may have gaps between its marks, so its centre is a mean and needn't be a level. Weight in a distant band can pull a mark far out, and the centre too.", "Densities of states are of both spins, and are converged to about 5%, except beside narrow peaks and in dips. Those at the Fermi level are averaged over about 0.1 eV, so beside a steep edge they take in its tail.", "The empty d shell of Ca is projected on for the shares, and not for the counts.", "The d shell of Ca is wide enough to take in part of the neighbours' states, so its weight at the Fermi level can be too high.", "These states are calculated without spin–orbit coupling, which would split Sn 5p."], "caution": "Some of these results are doubtful; see the notes after them.", "structure": {"cell": {"a": 5.181, "b": 7.459, "c": 15.58}, "sites": [["Ca", "4g", 0, 0.2419, 0], ["Ca", "8l", 0, 0.2538, 0.3311], ["Zn", "2b", 0, 0.5, 0.5], ["Zn", "4i", 0, 0, 0.166], ["Zn", "4j", 0.5, 0, 0.3329], ["Sn", "2c", 0.5, 0.5, 0]], "relaxed_in": "r²SCAN", "starting_structure": "a calculated one from the Alexandria database"}, "values": {"filled_shells": {"Zn 3d": {"electrons_per_atom": 10.0, "centre_eV": -7.21, "lower_mark_eV": -7.3, "upper_mark_eV": -7.1}, "Sn 5s": {"electrons_per_atom": 1.8, "centre_eV": -7.15, "lower_mark_eV": -7.8, "upper_mark_eV": -4.1}, "Sn 5p": {"electrons_per_atom": 4.3, "centre_eV": -1.7, "lower_mark_eV": -3.7, "upper_mark_eV": -0.6}}, "states_at_the_fermi_level_per_eV_per_atom": 0.51, "mean_states_per_eV_per_atom_in_ranges_from_the_fermi_level": {"−1.5 to 0 eV": 0.55, "−0.3 to 0 eV": 0.5, "0 to 0.3 eV": 0.53, "0 to 1.5 eV": 0.46}, "shares_at_the_fermi_level_percent": {"Ca 3d": 50, "Sn 5p": 5, "Sn 5s": 1, "the rest": 44}, "states_at_the_fermi_level_per_eV_per_atom_of_its_element": {"Ca 3d": 0.51, "Zn 3d": 0.005, "Sn 5s": 0.032, "Sn 5p": 0.33}}, "ground_state": {"method": "r²SCAN", "program": "our DFT code", "energy_above_hull_meV_per_atom": 65, "magnetic_order": "none"}, "notes_on_the_results": {"notes": ["Within 1.5 eV of the Fermi level the density of states, per eV and atom and averaged over about 0.1 eV, is highest (0.67) at −0.80 eV. Within 1.5 eV of the Fermi level it is lowest (0.40) at +0.55 eV.", "The rest of the states lies in shells that aren't named, such as most elements' outer s, or in no orbital, as between the atoms. At the Fermi level it is so large that the named shells are a poor description. Most metals' empty p shells aren't projected on, so their neighbours' counts and shares take in part of that weight."]}, "run_times": {"this_property": ["Our DFT code, r²SCAN single point with density of states, 2 runs (12 atoms, 7×7×7 k-mesh, 14×14×14 k-mesh for the density of states): 51 to 59 s each on 16 vCPUs (AMD EPYC).", "Of these, the runs added for the analysis of the shells (methods run: r²SCAN) used 14 vCPU-minutes.", "Of these, the runs added for the analysis of the Fermi level (methods run: r²SCAN) used 16 vCPU-minutes.", "A calculation may also rest on runs that weren't added for it."]}}